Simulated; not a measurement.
{"formula": "Ca3Ta2O8", "space_group": "Cmce", "property": "Bader charges", "method": {"name": "r²SCAN, with Bader's analysis of the density", "program": "our DFT code", "known_error": "In our tests on over 100 crystals, our DFT code's and VASP's mean charges of an element differed by 0.01 e in the median, and by about 0.3 e at most, in perchlorates, where our DFT code's match a calculation with all the electrons."}, "notes": ["Sites are numbered by element in the order of the structure's list, and are given only where an element's atoms differ by 0.05 e or more.", "A Bader charge is not an oxidation state: in a salt it's usually smaller, and in an alloy it also counts how the atoms share the space.", "Our own script averages the atoms' charges, and gives any maximum of the density on a bond between two like atoms of a non-metal or metalloid to those atoms.", "The values leave out spin–orbit coupling.", "The remaining notes are on the crystal's structure and ground state.", "In a wide-gap oxide of Ti, V, Nb, Ta, Mo or W, the gap in r²SCAN is typically 0 to 15% below the measured edge of absorption, by our tests."], "caution": "The crystal's structure or ground state is in some doubt; see the notes after the results.", "values": {"mean_charges_e": {"Ca": 1.62, "Ta": 2.81, "O": -1.31}, "charges_of_unlike_sites_e": {"O1": -1.36, "O2": -1.3, "O3": -1.29}, "mean_basin_volumes_Å3": {"Ca": 11.9, "Ta": 11.8, "O": 17.3}}, "structure": {"cell": {"a": 6.791, "b": 12.611, "c": 9.216}, "sites": [["Ca", "4a", 0, 0, 0], ["Ca", "8e", 0.25, 0.142, 0.25], ["Ta", "8f", 0, 0.1148, 0.6179], ["O", "8f", 0, 0.0024, 0.252], ["O", "8f", 0, 0.2406, 0.7211], ["O", "16g", 0.2209, 0.114, 0.5015]], "relaxed_in": "r²SCAN", "starting_structure": "a calculated one from the Alexandria database"}, "ground_state": {"method": "r²SCAN", "program": "our DFT code", "energy_above_hull_meV_per_atom": 95, "magnetic_order": "none"}, "notes_on_the_results": {"notes": ["The remaining notes are on the crystal's structure and ground state.", "Another structure of this formula, one from the Materials Project in space group I4_1/a, lies 70 meV per atom below the crystal."]}, "run_times": {"this_property": ["Our DFT code, r²SCAN single point with Bader charges (26 atoms, 96 k-points): 16 s on 16 vCPUs (AMD EPYC)."]}}